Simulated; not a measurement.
{"formula": "Yb2MnSe4", "space_group": "Fd-3m", "property": "magnetic moments under pressure", "method": {"name": "r²SCAN+rVV10, from cells of slightly less and more volume with the shape and atoms relaxed, at 0 K", "program": "dft", "known_error": "In our tests of r²SCAN on three strongly magnetic metals, the net moment's fall with pressure was within 12% of the measured one in two of them, but three times too small in YFe₂, and in 29 crystals whose d ln m/d ln V was 1 or more, another meta-GGA found no magnetic order in half, and typically differed by a factor of two in the rest."}, "notes": ["The values leave out spin–orbit coupling.", "The remaining notes are on the crystal's structure and ground state.", "r²SCAN binds trivalent Yb too weakly, by about 0.6 eV for each Yb atom beyond its usual error, and divalent YbCl₂ by 0.4, in our tests against measurement. It also puts Yb's filled 4f levels too high, which narrows the gap of a compound of divalent Yb or closes it.", "r²SCAN+rVV10 can give a metal moments that are too large, or that the real one lacks, and can choose the wrong order."], "caution": "Some of these results are doubtful; see the notes after them.", "structure": {"origin_choice": 2, "cell": {"a": 11.393}, "sites": [["Yb", "16c", 0, 0, 0], ["Mn", "8b", 0.375, 0.375, 0.375], ["Se", "32e", 0.2475, 0.2475, 0.2475]], "relaxed_in": "r²SCAN+rVV10", "starting_structure": "a calculated one from the Materials Project"}, "values": {"log_moment_slope_with_log_volume": null, "hydrostatic_bulk_modulus_GPa": null}, "ground_state": {"method": "r²SCAN+rVV10", "program": "dft", "energy_above_hull_meV_per_atom": 76, "magnetic_order": "ferrimagnetic"}, "notes_on_the_results": {"notes": ["Under pressure the cell's shape doesn't follow smoothly, so the numbers that follow may be far off, and don't count as results. With 2% less and more volume (steps of 0.02 in ln V), and the shape and atoms relaxed, in the same magnetic order, the pressure changes by +1.21 and −1.26 GPa, which is a bulk modulus of 61.9 GPa. The integral of the spin density's size, which is 0.90 μB per atom, changes by +0.63% when squeezed and by +0.55% when stretched, but some spins turn over, so no slope is given.", "Its elastic constants didn't settle whether the structure is mechanically stable, and these results are for it with its symmetry kept.", "The remaining notes are on the crystal's structure and ground state.", "With an open 4f shell on Yb, the crystal may really have a gap: in our tests r²SCAN left none in NaYbS₂, to which HSE06 gave 2.2 eV.", "Spin–orbit coupling takes the ground state's density of states at the Fermi level from 0.58 to 0.74 per eV per atom. So large a change may come from a sharp peak, and is then unreliable."]}, "run_times": {"this_property": ["r²SCAN+rVV10 relaxation in a fixed cell, 6 runs (14 atoms, 6×6×6 k-mesh, spin-polarised): from 3.3 min (1 step) to 30 min (6 steps) on 16 vCPUs (AMD EPYC), summing to 72 min.", "r²SCAN+rVV10 relaxation in a fixed cell, 2 runs (14 atoms, 6×6×6 k-mesh, spin-polarised, 5 steps): 17 to 20 min each on 32 vCPUs (AMD EPYC).", "r²SCAN+rVV10 relaxation in a fixed cell, with its SCF unconverged, 3 runs (14 atoms, 6×6×6 k-mesh, spin-polarised): 4.2 to 4.4 min each on 16 vCPUs (AMD EPYC), summing to 13 min.", "Together these used 42 vCPU-hours."]}}